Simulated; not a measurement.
{"formula": "AgSnGeS4", "space_group": "Imma", "property": "orbital make-up of the electronic states", "method": {"name": "r²SCAN, with Löwdin's projections of the states", "program": "our DFT code", "known_error": "In our tests on 61 crystals, our DFT code and VASP agreed within 0.05 eV on a centre and 1 point on a share nine times in ten, but another choice of orbitals often changes a share by 10 to 60% of itself, and typically moves a centre by 0.1 eV, or by 0.3 for an early metal's d and 0.7 for a metal's p."}, "notes": ["Our DFT code projects the states on free atoms' orbitals, made orthogonal by Löwdin's method, and our own script averages over energy, so counts and shares are approximate.", "A shell's centre is the mean energy of the middle 80% of its filled states, over all its element's atoms, and its marks are the means around their 10% and 90% points. Its count includes its share of the bonds, so a formally empty shell has one too.", "Energies are from the Fermi level, and states are counted down to −12 eV, or −17 for Sn 5s, Sn 5p, Ge 4s, Ge 4p and S 3p. A shell may have gaps between its marks, so its centre is a mean and needn't be a level. Weight in a distant band can pull a mark far out, and the centre too.", "Densities of states are of both spins, and are converged to about 5%, except beside narrow peaks and in dips. Those at the Fermi level are averaged over about 0.1 eV, so beside a steep edge they take in its tail.", "The rest of the states lies in shells that aren't named, such as most elements' outer s, or in no orbital, as between the atoms. Most metals' empty p shells aren't projected on, so their neighbours' counts and shares take in part of that weight.", "These states are calculated without spin–orbit coupling, which would split Sn 5p."], "values": {"filled_shells": {"Ag 4d": {"electrons_per_atom": 9.8, "centre_eV": -4.14, "lower_mark_eV": -5.5, "upper_mark_eV": -2.1}, "Sn 5s": {"electrons_per_atom": 1.2, "centre_eV": -9.08, "lower_mark_eV": -14.9, "upper_mark_eV": -5.9}, "Sn 5p": {"electrons_per_atom": 1.9, "centre_eV": null, "lower_mark_eV": null, "upper_mark_eV": -3.2}, "Ge 4s": {"electrons_per_atom": 1.6, "centre_eV": -7.82, "lower_mark_eV": -13.3, "upper_mark_eV": -0.4}, "Ge 4p": {"electrons_per_atom": 2.0, "centre_eV": null, "lower_mark_eV": null, "upper_mark_eV": -2.9}, "S 3p": {"electrons_per_atom": 4.6, "centre_eV": -3.79, "lower_mark_eV": -7.0, "upper_mark_eV": -1.6}}, "states_at_the_fermi_level_per_eV_per_atom": 0.4, "mean_states_per_eV_per_atom_in_ranges_from_the_fermi_level": {"−1.5 to 0 eV": 0.2, "−0.3 to 0 eV": 0.3, "0 to 0.3 eV": 0.45, "0 to 1.5 eV": 0.29}, "shares_at_the_fermi_level_percent": {"S 3p": 59, "Ge 4s": 28, "Ag 4d": 4, "Sn 5s": 2, "Sn 5p": 1, "Ge 4p": 1, "the rest": 5}, "states_at_the_fermi_level_per_eV_per_atom_of_its_element": {"Ag 4d": 0.1, "Sn 5s": 0.045, "Sn 5p": 0.033, "Ge 4s": 0.79, "Ge 4p": 0.025, "S 3p": 0.42}}, "structure": {"cell": {"a": 7.407, "b": 7.668, "c": 10.689}, "sites": [["Ag", "4e", 0, 0.25, 0.6401], ["Sn", "4a", 0, 0, 0], ["Ge", "4c", 0.25, 0.25, 0.25], ["S", "8h", 0, 0.021, 0.2393], ["S", "8i", 0.2364, 0.25, 0.0081]], "relaxed_in": "r²SCAN", "starting_structure": "a calculated one from the Alexandria database"}, "ground_state": {"method": "r²SCAN", "program": "our DFT code", "energy_above_hull_meV_per_atom": 101, "magnetic_order": "none"}, "notes_on_the_results": {"notes": ["Part of Sn 5p lies far down, among the s bands, which pull its lower mark down to −14.3 eV, and can pull its centre too, which comes out at −7.17 eV, so neither is given as a value.", "Part of Ge 4p lies far down, among the s bands, which pull its lower mark down to −14.1 eV, and can pull its centre too, which comes out at −6.23 eV, so neither is given as a value.", "Within 1.5 eV of the Fermi level the density of states, per eV and atom and averaged over about 0.1 eV, is highest (0.95) at the lower end of that range. Within 1.5 eV of the Fermi level it is lowest (0.000) at the upper end of that range."]}, "run_times": {"this_property": ["Our DFT code, r²SCAN single point with density of states (14 atoms, 7×7×7 k-mesh, 13×13×13 k-mesh for the density of states): 34 s on 16 vCPUs (AMD EPYC)."]}}